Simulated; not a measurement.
{"formula": "K2Li2IrO4", "space_group": "C2/m", "property": "effective masses", "method": {"name": "r²SCAN without spin–orbit coupling or phonons, as the bare bands' conductivity masses, averaged over each edge's carriers at 300 K", "program": "The DFT code and BoltzTraP2 26.3.1", "known_error": "We have no test on magnets, whose masses depend strongly on the functional."}, "notes": ["A carrier's mass is the harmonic mean over directions.", "The distance to the next band is the least at one k-point, among the states within 0.1 eV of the edge.", "The masses are averaged over magnetic domains.", "A density-of-states mass is that of one band with both spins which would hold as many carriers.", "Spin–orbit coupling on its heavy atoms can change the masses markedly.", "The moments are held in their order, which a real crystal may have lost at 300 K. Another order, even of nearly the same energy, can halve or double a heavy mass.", "Coordinates of k are in the reciprocal axes of the conventional cell.", "The remaining notes are on the crystal's structure and ground state.", "The ground state's two gaps alone don't show whether spin–orbit coupling has inverted the bands.", "The magnetic orders were compared without spin–orbit coupling, which is strong on Ir, and can change which is lowest.", "r²SCAN can choose the wrong magnetic order, or give one to a crystal that really has none."], "caution": "Some of these results are doubtful; see the notes after them.", "values": {"electron_mass_mₑ": 1.7, "electron_masses_by_direction_mₑ": {"along b": 0.8, "at 4° from a": 2.2, "at 4° from the normal to the ab plane": 29}, "electron_density_of_states_mass_mₑ": 3.1, "effective_density_of_conduction_states_at_300_K_per_cm3": 1.4e+20, "conduction_bottom_at": "near k = (0.34, 0.24, 0.38)", "distance_to_the_next_conduction_band_of_its_spin_eV": 2.23, "distance_to_the_conduction_bottom_of_the_other_spin_eV": 1.83, "hole_mass_mₑ": 2.6, "hole_masses_by_direction_mₑ": {"along b": 1.4, "along a": 2.5, "normal to the ab plane": 28}, "hole_density_of_states_mass_mₑ": 3.7, "effective_density_of_valence_states_at_300_K_per_cm3": 1.8e+20, "valence_top_at": "near k = (0.71, 0.23, −0.58)", "distance_to_the_next_valence_band_of_its_spin_eV": 0.45, "distance_to_the_valence_top_of_the_other_spin_eV": 0.15}, "structure": {"cell": {"a": 11.671, "b": 3.277, "c": 5.947, "beta": 108.42}, "sites": [["K", "4i", 0.1358, 0, 0.5544], ["Li", "4i", 0.3211, 0, 0.003], ["Ir", "2a", 0, 0, 0], ["O", "4i", 0.1849, 0, 0.1433], ["O", "4i", 0.4855, 0, 0.2012]], "relaxed_in": "r²SCAN", "starting_structure": "a calculated one from the Alexandria database"}, "ground_state": {"method": "r²SCAN", "program": "dft", "energy_above_hull_meV_per_atom": 44, "magnetic_order": "ferromagnetic", "kind_of_order_is_decided_in_this_method": false}, "notes_on_the_results": {"notes": ["HSE06 puts the valence top near k = (0.72, 0.21, 0.26), so the holes' masses may differ from these.", "The gap of these bands, 0.18 eV, is well under HSE06's, 1.53, but HSE06 can overstate the gaps of such compounds, so either may be the nearer.", "The real crystal may be a metal, without these band edges.", "The remaining notes are on the crystal's structure and ground state.", "The magnetic order is undecided, since an order that lay near or below parallel spins in rougher runs has no final run on this structure.", "A distortion to a lower symmetry strains the crystal by up to 0.9% and shifts atoms by up to 0.02 Å, which is averaged out in the structure that is given.", "Without a U, the gap in r²SCAN of a compound with moments on an open d shell can be several times too narrow."]}, "run_times": {"this_property": ["r²SCAN single point with band energies, 6 runs (9 atoms, 396 k-points, spin-polarised): from 16 s (bands at 275 k-points) to 31 s (bands at 320 k-points) on 16 vCPUs (Intel Xeon), summing to 2.3 min.", "BoltzTraP2, band interpolation and Boltzmann transport (9 atoms, 3 bands, 759 irreducible k-points): 17 s on 4 vCPUs (AMD EPYC).", "Together these used 38 vCPU-minutes."]}}